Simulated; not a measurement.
{"formula": "KCu2H3P2O8F2", "space_group": "C2/m", "property": "Bader charges", "method": {"name": "r²SCAN+U (U = 3 eV on Cu), with Bader's analysis of the density", "program": "our DFT code", "known_error": "In our tests on over 100 crystals, our DFT code's and VASP's mean charges of an element differed by 0.01 e in the median, and by about 0.3 e at most, in perchlorates, where our DFT code's match a calculation with all the electrons."}, "notes": ["Sites are numbered by element in the order of the structure's list, and are given only where an element's atoms differ by 0.05 e or more.", "A Bader charge is not an oxidation state: in a salt it's usually smaller, and in an alloy it also counts how the atoms share the space.", "Our own script averages the atoms' charges, and gives any maximum of the density on a bond between two like atoms of a non-metal or metalloid to those atoms.", "The remaining notes are on the crystal's structure and ground state.", "In our tests on ten oxides and oxychlorides of divalent Cu, the gap in r²SCAN with a U missed measured ones by 0.4 eV on average, and was from 1.0 too narrow to 0.4 too wide.", "r²SCAN+U can choose the wrong magnetic order, or give one to a crystal that really has none."], "caution": "The crystal's structure or ground state is in some doubt; see the notes after the results.", "values": {"mean_charges_e": {"K": 0.9, "Cu": 1.34, "H": 0.63, "P": 3.87, "O": -1.44, "F": -0.85}, "charges_of_unlike_sites_e": {"O1": -1.19, "O2": -1.55, "O3": -1.5}, "mean_basin_volumes_Å3": {"K": 18.9, "Cu": 9.2, "H": 2.0, "P": 2.9, "O": 14.7, "F": 15.9}}, "structure": {"cell": {"a": 9.064, "b": 6.356, "c": 7.802, "beta": 118.01}, "sites": [["K", "2a", 0, 0, 0], ["Cu", "4f", 0.25, 0.25, 0.5], ["H", "2c", 0, 0, 0.5], ["H", "4i", 0.1959, 0, 0.7084], ["P", "4i", 0.4347, 0, 0.2394], ["O", "4i", 0.1509, 0, 0.5688], ["O", "4i", 0.3129, 0, 0.3196], ["O", "8j", 0.0349, 0.299, 0.2715], ["F", "4i", 0.317, 0, 0.0083]], "relaxed_in": "r²SCAN+U (U = 3 eV on Cu)", "starting_structure": "a calculated one from the Materials Project"}, "ground_state": {"method": "r²SCAN+U", "program": "our DFT code", "energy_above_hull_meV_per_atom": 2, "magnetic_order": "antiferromagnetic", "kind_of_order_is_decided_in_this_method": false}, "notes_on_the_results": {"notes": ["The remaining notes are on the crystal's structure and ground state.", "The magnetic order is undecided, since the lowest states are too close to rank with confidence.", "The gap depends on the order: in r²SCAN+U and on the same k-points, another state, with a net moment of 2.0 μB per formula unit, has a gap that is 0.27 eV narrower."]}, "run_times": {"this_property": ["Our DFT code, r²SCAN+U single point with Bader charges (18 atoms, 192 k-points, spin-polarised): 48 s on 16 vCPUs (AMD EPYC)."]}}